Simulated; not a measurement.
{"series": "Guests put into the same voids of amorphous Cu₅₀Zr₅₀, in which only the guest changes", "guest": "Na", "host": "amorphous Cu₅₀Zr₅₀", "what": "One extra Na atom, put in turn into each cell's roomiest void and the roomiest that lies 4.5 Å or more from that, and the lowest way that was found out of the place in which it comes to rest. That can be the site of a host atom, which it has pushed away. These are single hops, often uphill or with neighbours moving too, and not a path across the film.", "method": "Plane-wave PAW DFT in our DFT code, in neutral cells at the host's own lattice, with a Gaussian smearing of 0.1 eV and no vibrational terms. r²SCAN relaxed the atoms to about 0.025 eV/Å, and ran climbing-image elastic bands to 0.06, at the one k-point (¼, ¼, ¼) and without the program's default test that a top has only one unstable direction. Its energies are single points with a search for lower electronic states, on a shifted 2×2×2 mesh, with a smooth cutoff centred on 510 eV, and are extrapolated to no smearing. PBEsol and RPBE have the same structures, scaled to the host's volume in that functional, with no relaxation or search of their own, so a very low barrier can come out negative. They start from r²SCAN's state, or for a foreign guest from V to Ni afresh, with a moment on it.", "search": "The learned potential PET-MAD-S 1.6 let the guest fall, up to six times, to any lower state that it found within 2 Å or behind a barrier under 0.3 eV. It then pulled it in up to 16 directions until it rested in a well 2 Å or more away, and relaxed up to six of those paths. r²SCAN ran up to four of the lowest. From r²SCAN's start, another learned potential then made bands to up to 32 points around the guest, and r²SCAN ran up to three of the lowest. Where r²SCAN met a lower start, both searches proposed again from there, for up to six rounds in all. r²SCAN's lowest band from the last start that moves the guest 1.8 Å or more is given, with any that ends in a well preferred.", "definitions": "The solution energy is the cell's with the guest, less the host's and that of an atom of the guest's element. Where the host relaxed to a lower state once the guest was taken out, that state is the reference (host_settled_by_eV). The barrier is the path's top over its start, and the top over the element is the sum of those two. Any settling of the glass along the path counts in its top and end. An element's reference is its crystal, relaxed in each functional: body-centred cubic Na. A rate is (kT/h) exp(−barrier/kT), with that prefactor assumed, for a guest that is already at the start. It ignores the hop back, and so is no rate of diffusion. Neighbours lie within 0.45 Å of the sum of the two covalent radii. Charges and volumes are Bader's, and are null where the program warned of unstable basins at or beside the guest, and for Be, whose charges proved erratic. Moments are Hirshfeld's, and in a host that is otherwise no magnet a small one on the cell alone may be an artefact. atoms_near lists those within 3.6 Å of the guest, by their x, y and z from it in Å. band is at the one k-point, and gives each image's distance of the guest from its start in Å, and its energy in eV. Of the other bands, an unfinished one was usually stopped as too high, so its top is no saddle, and one to no well ends under 0.05 eV below its top. band's_warnings are the program's own codes. estimated_change_at_a_relaxed_volume_eV comes from the pressures and the bulk modulus, and isn't included in any value.", "lab_check": "This missed its check. In 16 scored cases in glasses of metals alone, the main method's mean barrier was on average 48% from the measured activation energy of diffusion (Hahn et al., 1987; Dörner and Mehrer, 1991; Sharma et al., 1994; Faupel et al., 2003; Rigoni et al., 2024), and too low in all, where our mark was 20%. So these single hops' barriers and rates shouldn't be taken for those of long-range diffusion. Changes between guests in one glass were off by a mean of 0.18 eV, or 65% of their measured size, and 8 of the 8 over 0.3 eV had the right sign. Ag's mean barrier in CuZr was 32% over a doubtful measurement that we had set aside beforehand. No solution energy was checked.", "known_errors": "Sites differ, so in nitrides and carbides a case's mean solution energy has a standard error of about 0.24 eV (34% of its typical size), and its mean barrier one of 0.23 eV (18%). In other hosts those are 0.16 eV (26%) and 0.18 eV (16%). A missed path leaves a barrier too high, and a missed site leaves a solution energy too high and usually its barrier too low. A settling of the glass that no run exposed counts as binding, and leaves a solution energy too low. The later rounds of the search lowered the first round's top by over 0.1 eV in 161 of 791 voids. In 5% of hops the motion across the top is chiefly the host's, so the barrier of the guest's own step may differ. In 15 cases, a search twice as hard from another seed moved 90 solution energies by a mean of 0.24 eV (31% of their mean size): 22 down and 14 up by over 0.1 eV, and at worst by 2.0. It moved 88 barriers by a mean of 0.29 eV (22% of their mean size): 22 down and 24 up by over 0.1 eV, and at worst by 2.5. It moved those 15 cases' mean barriers by a mean of 0.16 eV (12% of their mean size). Going from the one k-point to the mesh moved 1309 barriers of voids and vacancies by a mean of 0.05 eV (5% of their mean size), and a 3×3×3 mesh then moved 16 voids' barriers by a mean of 0.02 eV (1% of their mean size). VASP's r²SCAN, on the same structures, differed from 23 barriers by a mean of 0.005 eV (0.5% of their mean size). The test of a top's order left 13 voids' barriers unchanged, 12 of them in metallic glasses. Three more, in trial cells of nitrides, gave no comparison, as the repeat found a lower start. No larger cell was tried.", "the_host": {"cells": "3 periodic cells with no surface, chosen from four or five for a low energy and no strong Bragg peak, though so small a cell can be partly ordered or demixed. Learned potentials quenched them from the melt (NEP89, under 1 GPa, at about 1 and 6 K/ps). The learned PET-MAD-S 1.6 annealed each briefly and kept whichever of 530 or more local disturbances, swaps of unlike atoms among them, lowered it, and r²SCAN relaxed it to about zero stress. Such a glass can still settle further, and a deposited film can be more porous, less pure or crystalline.", "atoms_in_a_cell": {"Cu": 50, "Zr": 50}, "in_r²SCAN_without_spin": {"density_g_cm3": 7.39, "one_cell's_rough_bulk_modulus_GPa": 120, "states_at_the_Fermi_level_per_eV_and_atom": 0.82}}, "over_the_voids": {"solution_energy_eV": {"count": 6, "mean": {"r²SCAN": 1.9, "PBEsol": 2.0, "RPBE": 1.88}, "r²SCAN's_range": [1.44, 2.34], "r²SCAN's_standard_error": 0.14, "methods'_agreement_beyond_0.05_eV": {"on_each_member's_sign": {"agree": 6, "disagree": 0}, "on_each_pair's_order": {"agree": 13, "disagree": 1, "too_close_to_tell": 1}}}, "barrier_eV": {"count": 6, "mean": {"r²SCAN": 1.11, "PBEsol": 1.09, "RPBE": 1.0}, "r²SCAN's_range": [0.27, 1.99], "r²SCAN's_standard_error": 0.3, "methods'_agreement_beyond_0.05_eV": {"on_each_member's_sign": {"agree": 6, "disagree": 0}, "on_each_pair's_order": {"agree": 12, "disagree": 3}}}, "top_over_the_element_eV": {"count": 6, "mean": {"r²SCAN": 3.01, "PBEsol": 3.09, "RPBE": 2.88}, "r²SCAN's_range": [2.55, 3.71], "r²SCAN's_standard_error": 0.2, "methods'_agreement_beyond_0.05_eV": {"on_each_member's_sign": {"agree": 6, "disagree": 0}, "on_each_pair's_order": {"agree": 12, "disagree": 0, "too_close_to_tell": 3}}}}, "voids": [{"cell": 1, "solution_energy_eV": {"r²SCAN": 1.83, "PBEsol": 1.97, "RPBE": 1.85}, "barrier_eV": {"r²SCAN": 0.76, "PBEsol": 0.61, "RPBE": 0.59}, "top_over_the_element_eV": {"r²SCAN": 2.59, "PBEsol": 2.58, "RPBE": 2.44}, "end_over_start_eV": {"r²SCAN": 0.54, "PBEsol": 0.53, "RPBE": 0.45}, "log10_of_the_hop's_rate_per_s": {"100 °C": {"r²SCAN": 2.6, "PBEsol": 4.7, "RPBE": 4.9, "spread": 2.3}, "400 °C": {"r²SCAN": 7.5, "PBEsol": 8.6, "RPBE": 8.7, "spread": 1.2}}, "in_r²SCAN": {"start's_distance_from_the_void_Å": 2.9, "at_the_start": {"neighbours": {"Cu": {"count": 3, "shortest_Å": 2.56, "mean_Å": 2.72}, "Zr": {"count": 8, "shortest_Å": 2.78, "mean_Å": 3.1}}, "charge_e": 0.67, "volume_Å³": 7.6, "moment_μB": 0.0, "atoms_near": "Cu -1.11 0.25 -2.29; Cu 1.45 0.45 -2.25; Zr 1.03 -1.08 2.34; Zr -2.35 1.50 0.49; Zr 1.99 2.02 0.05; Cu -0.29 2.37 -1.64; Zr -0.35 -2.29 -1.89; Zr -1.82 -2.06 1.20; Zr 2.66 -1.49 -0.77; Zr -0.13 2.19 2.63; Cu -1.66 0.01 3.04"}, "host_atoms_displaced_over_1_Å_at_the_start": {"Cu": 1, "Zr": 2}, "rise_in_the_cell's_pressure_on_insertion_GPa": 1.52, "estimated_change_at_a_relaxed_volume_eV": {"solution_energy": -0.1, "barrier": 0.02}, "at_the_top": {"neighbours": {"Cu": {"count": 3, "shortest_Å": 2.55, "mean_Å": 2.65}, "Zr": {"count": 8, "shortest_Å": 2.76, "mean_Å": 3.11}}, "charge_e": 0.67, "volume_Å³": 7.6, "moment_μB": 0.0, "atoms_near": "Cu -2.21 -0.34 -1.21; Cu -0.72 1.94 -1.73; Cu 1.42 0.36 -2.27; Zr 1.91 1.99 -0.01; Zr 0.89 -1.18 2.36; Zr -2.44 1.55 0.64; Zr -0.46 -2.28 -1.92; Zr -1.97 -2.06 1.11; Zr 2.55 -1.57 -0.72; Zr -0.17 2.12 2.68; Cu -1.75 -0.08 3.05"}, "moving_most_across_the_top": "Cu, 2.5 Å from the guest", "at_the_end": {"neighbours": {"Cu": {"count": 6, "shortest_Å": 2.43, "mean_Å": 2.75}, "Zr": {"count": 7, "shortest_Å": 2.87, "mean_Å": 3.24}}, "charge_e": 0.71, "volume_Å³": 7.4, "moment_μB": 0.0}, "jump_Å": 2.0, "neighbours_left_behind": 4, "other_atoms_that_moved_over_1_Å": ["Cu 2.4", "Zr 1.4", "Zr 1.1"], "band": [[0.0, 0.0], [0.1, 0.37], [0.1, 0.72], [0.2, 0.66], [0.8, 0.63], [1.4, 0.58], [2.0]], "other_bands'_tops_eV": ["1.54", "1.54", "0.70 (to no well)", "0.70 (to no well)"], "proposed_paths_that_gave_no_band": 1, "moved_with_spin": false, "rise_in_the_cell's_pressure_from_start_to_top_GPa": -0.13}}, {"cell": 1, "took_the_site_of_a_host_atom": "Zr", "solution_energy_eV": {"r²SCAN": 1.44, "PBEsol": 1.71, "RPBE": 1.53}, "barrier_eV": {"r²SCAN": 1.99, "PBEsol": 1.74, "RPBE": 1.76}, "top_over_the_element_eV": {"r²SCAN": 3.43, "PBEsol": 3.44, "RPBE": 3.29}, "end_over_start_eV": {"r²SCAN": 0.57, "PBEsol": 0.27, "RPBE": 0.38}, "log10_of_the_hop's_rate_per_s": {"100 °C": {"r²SCAN": -14.0, "PBEsol": -10.5, "RPBE": -10.9, "spread": 3.5}, "400 °C": {"PBEsol": 0.2, "RPBE": 0.0}}, "in_r²SCAN": {"start's_distance_from_the_void_Å": 2.0, "at_the_start": {"neighbours": {"Cu": {"count": 6, "shortest_Å": 2.73, "mean_Å": 2.88}, "Zr": {"count": 8, "shortest_Å": 3.06, "mean_Å": 3.28}}, "charge_e": 0.72, "volume_Å³": 7.9, "moment_μB": 0.0, "atoms_near": "Cu -1.50 2.02 -1.05; Cu -1.08 -2.02 -1.57; Cu 1.79 -1.48 1.62; Cu -2.29 1.22 1.20; Cu 1.38 1.94 -1.69; Zr 3.05 -0.04 -0.19; Zr -0.22 -2.93 0.85; Zr -0.95 -0.36 2.92; Zr -0.38 0.33 -3.06; Cu -2.58 -1.61 0.84; Zr 0.18 3.11 0.54; Zr -3.15 -0.19 -1.54; Zr 1.96 1.33 2.70"}, "host_atoms_displaced_over_1_Å_at_the_start": {"Cu": 1, "Zr": 1}, "rise_in_the_cell's_pressure_on_insertion_GPa": 1.77, "estimated_change_at_a_relaxed_volume_eV": {"solution_energy": -0.14, "barrier": 0.01}, "at_the_top": {"neighbours": {"Cu": {"count": 5, "shortest_Å": 2.56, "mean_Å": 2.88}, "Zr": {"count": 7, "shortest_Å": 2.78, "mean_Å": 3.17}}, "charge_e": 0.69, "volume_Å³": 7.9, "moment_μB": 0.0, "atoms_near": "Cu 0.93 0.49 -2.33; Cu -0.22 2.54 -0.82; Cu 0.64 -0.72 2.58; Zr 0.16 -2.52 -1.16; Zr -1.23 1.84 1.86; Zr 2.32 1.29 1.38; Cu -2.55 -1.53 -0.71; Zr -1.76 -1.78 1.77; Zr -2.10 0.97 -2.10; Cu 0.76 -2.93 1.39; Cu -1.42 -1.42 -2.83; Zr 3.11 -1.08 -1.13"}, "moving_most_across_the_top": "Cu, 7.7 Å from the guest", "at_the_end": {"neighbours": {"Cu": {"count": 7, "shortest_Å": 2.6, "mean_Å": 2.9}, "Zr": {"count": 6, "shortest_Å": 3.02, "mean_Å": 3.11}}, "charge_e": 0.72, "volume_Å³": 7.8, "moment_μB": 0.0, "cell's_moment_μB": 0.6}, "jump_Å": 3.07, "neighbours_left_behind": 8, "other_atoms_that_moved_over_1_Å": ["Zr 3.3", "Cu 3.3", "Cu 3.3", "Zr 3.1", "Cu 2.7", "Zr 1.2", "Zr 1.1"], "band": [[0.0, 0.0], [0.1, 0.42], [0.3, 1.08], [0.7, 1.17], [1.3, 1.89], [1.9, 1.93], [2.2, 1.64], [2.6, 1.52], [3.0, 0.99], [3.1, 0.68], [3.1, 0.55]], "other_bands'_tops_eV": ["2.02", "2.31 (unfinished)"], "moved_with_spin": false, "rise_in_the_cell's_pressure_from_start_to_top_GPa": -0.09}}, {"cell": 2, "solution_energy_eV": {"r²SCAN": 2.21, "PBEsol": 2.27, "RPBE": 2.21}, "barrier_eV": {"r²SCAN": 0.34, "PBEsol": 0.18, "RPBE": 0.16}, "top_over_the_element_eV": {"r²SCAN": 2.55, "PBEsol": 2.45, "RPBE": 2.37}, "end_over_start_eV": {"r²SCAN": -0.08, "PBEsol": -0.08, "RPBE": -0.25}, "log10_of_the_hop's_rate_per_s": {"100 °C": {"r²SCAN": 8.3, "PBEsol": 10.4, "RPBE": 10.7, "spread": 2.4}, "400 °C": {"r²SCAN": 10.6, "PBEsol": 11.8, "RPBE": 11.9, "spread": 1.3}}, "in_r²SCAN": {"start's_distance_from_the_void_Å": 0.4, "at_the_start": {"neighbours": {"Cu": {"count": 6, "shortest_Å": 2.55, "mean_Å": 3.01}, "Zr": {"count": 6, "shortest_Å": 2.7, "mean_Å": 2.88}}, "charge_e": null, "moment_μB": 0.0, "cell's_moment_μB": 1.4, "atoms_near": "Cu 0.34 -1.58 1.97; Cu -0.39 -1.06 -2.32; Zr -0.38 1.02 2.48; Zr 2.41 -1.26 -0.73; Zr -2.12 -1.87 -0.21; Zr -2.07 1.73 -1.03; Zr 1.14 1.35 -2.34; Cu 0.10 3.05 0.04; Zr 2.40 1.86 0.75; Cu 0.28 -3.09 -0.47; Cu -2.09 -1.15 2.35; Cu -3.02 0.90 1.20"}, "host_atoms_displaced_over_1_Å_at_the_start": {}, "rise_in_the_cell's_pressure_on_insertion_GPa": 1.23, "estimated_change_at_a_relaxed_volume_eV": {"solution_energy": -0.07, "barrier": 0.0}, "at_the_top": {"neighbours": {"Cu": {"count": 5, "shortest_Å": 2.51, "mean_Å": 2.78}, "Zr": {"count": 6, "shortest_Å": 2.77, "mean_Å": 3.02}}, "charge_e": null, "moment_μB": 0.0, "cell's_moment_μB": 2.6, "atoms_near": "Cu 0.80 -0.98 2.16; Cu -0.59 -0.45 -2.41; Cu 0.61 -2.65 -0.16; Zr 2.67 -0.66 -0.40; Cu -1.74 -0.60 2.10; Zr -2.65 -0.76 -0.55; Zr -0.09 1.60 2.32; Zr -1.52 2.43 -1.02; Zr 1.29 1.69 -2.25; Cu -2.75 1.52 1.11; Zr 2.64 2.28 0.72"}, "moving_most_across_the_top": "the guest", "at_the_end": {"neighbours": {"Cu": {"count": 7, "shortest_Å": 2.48, "mean_Å": 2.8}, "Zr": {"count": 7, "shortest_Å": 2.79, "mean_Å": 3.44}}, "charge_e": null, "moment_μB": 0.0, "cell's_moment_μB": 0.8}, "jump_Å": 2.03, "neighbours_left_behind": 4, "other_atoms_that_moved_over_1_Å": ["Zr 1.9", "Cu 1.7", "Cu 1.2"], "band": [[0.0, 0.0], [0.2, 0.24], [0.6], [1.2, 0.39], [0.31], [2.0, 0.09], [2.0, 0.0]], "other_bands'_tops_eV": ["0.47", "0.47", "0.63 (unfinished)", "1.44 (unfinished)"], "moved_with_spin": false, "rise_in_the_cell's_pressure_from_start_to_top_GPa": -0.03}}, {"cell": 2, "solution_energy_eV": {"r²SCAN": 2.34, "PBEsol": 2.33, "RPBE": 2.23}, "barrier_eV": {"r²SCAN": 0.27, "PBEsol": 0.31, "RPBE": 0.3}, "top_over_the_element_eV": {"r²SCAN": 2.61, "PBEsol": 2.64, "RPBE": 2.53}, "end_over_start_eV": {"r²SCAN": -0.02, "PBEsol": 0.24, "RPBE": 0.06}, "log10_of_the_hop's_rate_per_s": {"100 °C": {"r²SCAN": 9.2, "PBEsol": 8.7, "RPBE": 8.8, "spread": 0.5}, "400 °C": {"r²SCAN": 11.1, "PBEsol": 10.8, "RPBE": 10.9, "spread": 0.3}}, "in_r²SCAN": {"start's_distance_from_the_void_Å": 1.3, "at_the_start": {"neighbours": {"Cu": {"count": 5, "shortest_Å": 2.47, "mean_Å": 2.76}, "Zr": {"count": 9, "shortest_Å": 2.73, "mean_Å": 3.35}}, "charge_e": null, "moment_μB": 0.0, "cell's_moment_μB": 2.3, "atoms_near": "Cu 0.42 0.90 2.26; Zr 0.99 -1.66 -1.92; Cu -2.06 -1.81 0.43; Cu -2.20 1.33 -1.16; Cu -0.25 0.82 -2.70; Cu 2.67 0.65 -0.98; Zr -2.42 0.64 1.55; Zr 0.95 2.74 -0.83; Zr 0.26 -3.02 1.09; Zr 2.98 -1.63 0.50; Zr -2.38 -1.13 -2.42; Cu 1.88 -0.97 2.90"}, "host_atoms_displaced_over_1_Å_at_the_start": {"Cu": 1, "Zr": 1}, "rise_in_the_cell's_pressure_on_insertion_GPa": 1.49, "estimated_change_at_a_relaxed_volume_eV": {"solution_energy": -0.1, "barrier": 0.02}, "at_the_top": {"neighbours": {"Cu": {"count": 6, "shortest_Å": 2.41, "mean_Å": 2.76}, "Zr": {"count": 7, "shortest_Å": 2.75, "mean_Å": 3.19}}, "charge_e": null, "moment_μB": 0.0, "cell's_moment_μB": 0.7, "atoms_near": "Cu 0.78 -1.24 1.91; Cu 0.14 0.04 -2.47; Cu -2.20 0.53 -1.05; Zr 1.64 2.16 -0.43; Zr 0.97 -2.39 -1.01; Zr -2.00 -0.40 1.96; Cu -1.68 2.43 0.44; Cu 2.93 -0.27 -0.60; Zr 0.12 2.15 2.21; Cu -1.52 -2.70 0.76; Zr -0.88 2.56 -2.12"}, "moving_most_across_the_top": "Cu, 4.3 Å from the guest", "at_the_end": {"neighbours": {"Cu": {"count": 7, "shortest_Å": 2.45, "mean_Å": 2.81}, "Zr": {"count": 7, "shortest_Å": 2.83, "mean_Å": 3.32}}, "charge_e": 0.72, "volume_Å³": 7.6, "moment_μB": 0.0, "cell's_moment_μB": 2.7}, "jump_Å": 2.0, "neighbours_left_behind": 5, "other_atoms_that_moved_over_1_Å": ["Zr 1.5", "Zr 1.2", "Cu 1.1"], "band": [[0.0, 0.0], [0.2, 0.07], [0.6, 0.25], [1.0, 0.36], [1.2, 0.37], [1.4, 0.32], [1.5, 0.29], [1.6, 0.21], [0.21], [2.0, 0.16]], "other_bands'_tops_eV": ["0.62", "0.90", "0.91", "1.00", "1.41 (unfinished)"], "moved_with_spin": false, "rise_in_the_cell's_pressure_from_start_to_top_GPa": -0.18}}, {"cell": 3, "took_the_site_of_a_host_atom": "Cu", "solution_energy_eV": {"r²SCAN": 1.94, "PBEsol": 2.12, "RPBE": 1.94}, "barrier_eV": {"r²SCAN": 1.77, "PBEsol": 1.9, "RPBE": 1.67}, "top_over_the_element_eV": {"r²SCAN": 3.71, "PBEsol": 4.02, "RPBE": 3.61}, "end_over_start_eV": {"r²SCAN": -0.15, "PBEsol": -0.29, "RPBE": -0.22}, "log10_of_the_hop's_rate_per_s": {"100 °C": {"r²SCAN": -11.0, "PBEsol": -12.8, "RPBE": -9.7, "spread": 3.1}, "400 °C": {"r²SCAN": -0.1, "PBEsol": -1.1, "RPBE": 0.6, "spread": 1.7}}, "in_r²SCAN": {"start's_distance_from_the_void_Å": 2.0, "at_the_start": {"neighbours": {"Cu": {"count": 6, "shortest_Å": 2.57, "mean_Å": 2.9}, "Zr": {"count": 6, "shortest_Å": 2.81, "mean_Å": 3.12}}, "charge_e": null, "moment_μB": 0.0, "cell's_moment_μB": 0.8, "atoms_near": "Cu 2.09 -0.60 1.37; Cu -0.06 -2.64 0.33; Cu -2.36 -1.35 0.20; Zr -2.25 1.49 -0.79; Cu -1.02 2.32 1.50; Zr -0.39 -2.17 -2.16; Zr 2.03 1.60 -1.74; Zr 1.84 2.29 1.16; Cu -0.08 -1.84 2.58; Zr 2.57 -1.67 -1.15; Zr -0.08 0.61 3.22; Cu -0.06 3.24 -0.68; Cu -1.56 -0.06 -3.18; Cu -0.48 2.02 -2.87"}, "host_atoms_displaced_over_1_Å_at_the_start": {"Cu": 1}, "rise_in_the_cell's_pressure_on_insertion_GPa": 1.81, "estimated_change_at_a_relaxed_volume_eV": {"solution_energy": -0.15, "barrier": -0.12}, "at_the_top": {"neighbours": {"Cu": {"count": 6, "shortest_Å": 2.5, "mean_Å": 2.7}, "Zr": {"count": 7, "shortest_Å": 2.77, "mean_Å": 3.36}}, "charge_e": 0.71, "volume_Å³": 7.6, "moment_μB": 0.0, "cell's_moment_μB": 1.2, "atoms_near": "Cu 2.11 0.70 -1.15; Cu 0.12 -1.56 -1.99; Cu 2.25 -0.65 1.17; Cu -2.24 -0.08 1.43; Zr -0.62 2.15 1.63; Cu -2.45 0.27 -1.30; Zr -2.07 -2.21 -0.14; Cu 0.25 -2.84 1.31; Zr -0.42 0.55 -3.23; Zr 0.46 -0.94 3.25; Zr 2.33 -2.38 -0.84"}, "moving_most_across_the_top": "Zr, 3.3 Å from the guest", "at_the_end": {"neighbours": {"Cu": {"count": 7, "shortest_Å": 2.62, "mean_Å": 2.92}, "Zr": {"count": 7, "shortest_Å": 2.87, "mean_Å": 3.2}}, "charge_e": 0.72, "volume_Å³": 7.7, "moment_μB": 0.0}, "jump_Å": 2.46, "neighbours_left_behind": 5, "other_atoms_that_moved_over_1_Å": ["Cu 2.6", "Zr 2.6", "Cu 2.0", "Cu 1.3", "Cu 1.2"], "band": [[0.0, 0.0], [0.3, 0.14], [0.7, 0.66], [1.5, 1.28], [2.4], [2.7, 1.35], [2.7, 1.24], [2.6, 1.23], [2.5, 0.21], [2.5, 0.0], [2.5, -0.19]], "other_bands'_tops_eV": ["3.46 (unfinished)"], "moved_with_spin": false, "rise_in_the_cell's_pressure_from_start_to_top_GPa": 0.62}}, {"cell": 3, "took_the_site_of_a_host_atom": "Zr", "solution_energy_eV": {"r²SCAN": 1.66, "PBEsol": 1.64, "RPBE": 1.51}, "barrier_eV": {"r²SCAN": 1.5, "PBEsol": 1.79, "RPBE": 1.52}, "top_over_the_element_eV": {"r²SCAN": 3.16, "PBEsol": 3.42, "RPBE": 3.04}, "end_over_start_eV": {"r²SCAN": 0.23, "PBEsol": 0.29, "RPBE": 0.22}, "log10_of_the_hop's_rate_per_s": {"100 °C": {"r²SCAN": -7.3, "PBEsol": -11.3, "RPBE": -7.7, "spread": 4.0}, "400 °C": {"r²SCAN": 1.9, "PBEsol": -0.2, "RPBE": 1.7, "spread": 2.1}}, "in_r²SCAN": {"start's_distance_from_the_void_Å": 2.2, "at_the_start": {"neighbours": {"Cu": {"count": 4, "shortest_Å": 2.91, "mean_Å": 3.09}, "Zr": {"count": 9, "shortest_Å": 2.89, "mean_Å": 3.26}}, "charge_e": null, "moment_μB": 0.0, "cell's_moment_μB": 2.5, "atoms_near": "Zr 0.98 -1.84 -2.01; Cu 1.24 -2.48 0.88; Cu -0.69 -1.70 2.29; Zr -2.41 1.36 -1.27; Zr -0.06 2.94 1.12; Zr 2.95 -0.13 1.12; Cu -3.01 -0.94 -0.24; Zr -2.30 0.63 2.18; Zr 0.56 0.70 3.13; Cu 2.99 -0.06 -1.56; Cu -0.38 3.01 -1.60; Zr -1.45 -3.15 0.16; Zr 2.30 2.39 -1.32; Zr -0.26 0.81 -3.49"}, "host_atoms_displaced_over_1_Å_at_the_start": {"Cu": 2, "Zr": 2}, "rise_in_the_cell's_pressure_on_insertion_GPa": 1.54, "estimated_change_at_a_relaxed_volume_eV": {"solution_energy": -0.11, "barrier": -0.12}, "at_the_top": {"neighbours": {"Cu": {"count": 4, "shortest_Å": 2.63, "mean_Å": 2.79}, "Zr": {"count": 9, "shortest_Å": 2.99, "mean_Å": 3.32}}, "charge_e": null, "moment_μB": 0.0, "cell's_moment_μB": 2.1, "atoms_near": "Cu 0.98 2.44 -0.09; Cu 0.58 -2.50 0.71; Cu -0.59 1.89 -1.87; Zr -2.58 -0.25 -1.50; Zr 0.28 -0.98 2.94; Zr 2.37 1.07 -1.79; Cu -2.83 1.23 0.69; Zr -2.06 -2.43 0.78; Zr -0.92 1.70 2.68; Zr 2.89 -1.42 0.81; Zr 0.12 -2.71 -2.02; Zr 2.55 1.38 1.99; Cu 2.62 -1.55 -1.77"}, "moving_most_across_the_top": "Cu, 2.7 Å from the guest", "at_the_end": {"neighbours": {"Cu": {"count": 7, "shortest_Å": 2.61, "mean_Å": 2.95}, "Zr": {"count": 8, "shortest_Å": 2.85, "mean_Å": 3.3}}, "charge_e": null, "moment_μB": 0.0, "cell's_moment_μB": 1.6}, "jump_Å": 2.75, "neighbours_left_behind": 6, "other_atoms_that_moved_over_1_Å": ["Cu 4.1", "Cu 2.7", "Zr 2.7", "Zr 2.5", "Cu 1.2"], "band": [[0.0, 0.0], [0.5, 0.5], [1.1, 1.43], [1.4, 1.4], [1.6, 1.24], [1.6], [1.75], [2.5, 1.75], [2.9, 1.53], [2.8, 0.85], [2.8, 0.44]], "other_bands'_tops_eV": ["1.97 (unfinished)", "1.97 (unfinished)", "2.41 (unfinished)", "2.42 (unfinished)"], "moved_with_spin": false, "rise_in_the_cell's_pressure_from_start_to_top_GPa": 0.71}}], "run_times": ["a search for paths on the learned potential PET-MAD-S 1.6 (101 atoms): 3,579 s on 16 vCPUs (AMD EPYC).", "r²SCAN relaxations and elastic bands in our DFT code, for a guest in a void, 11 runs (101 atoms): 29 to 168 s each on one H100.", "searches for saddles and their ends with a learned potential, and not DFT, 6 runs (101 atoms): 5 to 186 s each on one shared H100.", "searches for lower electronic states, and single points in r²SCAN, PBEsol and RPBE, in our DFT code, 7 runs (100 to 101 atoms): 48 to 404 s each on one H100.", "r²SCAN relaxation of an element's crystal in our DFT code (1 atoms): 8 s on 8 vCPUs (AMD EPYC).", "PBEsol relaxation of an element's crystal in our DFT code (1 atoms): 6 s on 8 vCPUs (AMD EPYC).", "RPBE relaxation of an element's crystal in our DFT code (1 atoms): 7 s on 8 vCPUs (AMD EPYC).", "searches for lower electronic states, and single points in r²SCAN, PBEsol and RPBE, in our DFT code, 2 runs (100 atoms): 63 to 140 s each on one H200."]}